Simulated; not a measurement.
{"formula": "Ge2ON2", "space_group": "Cmc2_1", "property": "point defect", "of": {"defect": "Ni on Ge's site"}, "method": {"name": "HSE06 supercell at one k-point, with the atoms held where r²SCAN left them after a search in PBEsol, and corrected for its size", "program": "VASP 6.6.1, with our DFT code for the band gap and the permittivities, and pydefect 0.10.1 for the correction", "known_error": "Twelve levels of V to Ni in five semiconductors, none an oxide or halide, lay 0.2 eV too near the valence band on average and up to 0.75."}, "notes": ["Charges from +2 to −4 were calculated, in a supercell of 60 atoms whose images lie 9.8 Å apart. There, at one mean-value k-point, away from Γ, VASP relaxed 39 defect structures with PBEsol, and then, with r²SCAN, the best at each charge that the defect held. A relaxation stops, often at its first step in the second functional, once it is predicted to gain under 4 meV more in the first or 8 meV in the second, and that gain is counted. One that runs out of steps may have up to 50 meV left. The size correction (after Kumagai and Oba) uses a static permittivity of 6.6 to 7.6 by axis.", "VASP then ran HSE06 on five of the defect's structures and on the perfect cell, with the atoms held. Those are the states that were stable in r²SCAN or might become so, with any other spin that lay lowest in PBEsol but that neither of the two could hold, and the hybrid hasn't tested any other charge. The valence-band top is the perfect cell's highest level, moved by r²SCAN's step from its k-point to the true top, and the gap of 4.4 eV is HSE06's by our DFT code.", "Where Ni has a partly filled d or f shell, its levels are less sure, since its structures and spins come from semilocal functionals, and a hybrid too can misplace such a shell.", "Only the nearest neighbours are listed, so longer bonds may be left out.", "The remaining notes are on the crystal's structure and ground state.", "The gap in r²SCAN is typically 20 to 30% too narrow, by our tests."], "caution": "Some of these results are doubtful; see the notes after them.", "values": {"host_band_gap_eV": 4.43, "stable_charges": [1, 0, -1, -2], "transition_levels": [{"charges": "+1/0", "above_valence_band_eV": 0.82, "below_conduction_band_eV": 3.62}, {"charges": "0/-1", "above_valence_band_eV": 1.33, "below_conduction_band_eV": 3.11}, {"charges": "-1/-2", "above_valence_band_eV": 3.3, "below_conduction_band_eV": 1.13}]}, "structure": {"cell": {"a": 9.33, "b": 5.775, "c": 5.124}, "sites": [["Ge", "8b", 0.1751, 0.1542, 0], ["O", "4a", 0, 0.2404, 0.0817], ["N", "8b", 0.2083, 0.1283, 0.6508]], "relaxed_in": "r²SCAN", "starting_structure": "a measured one from the Crystallography Open Database"}, "ground_state": {"method": "r²SCAN", "program": "our DFT code", "energy_above_hull_meV_per_atom": 4, "magnetic_order": "none"}, "notes_on_the_results": {"notes": ["As the Fermi level rises through the gap, the defect's charge goes from +1 to 0, then −1, then −2. (+1/0) lies 0.82 eV above the valence-band top and 3.62 eV below the conduction-band bottom. (0/−1) lies 1.33 eV above the valence-band top and 3.11 eV below the conduction-band bottom. (−1/−2) lies 3.30 eV above the valence-band top and 1.13 eV below the conduction-band bottom.", "Counting from the valence-band top, the study from r²SCAN's energies, in the same gap, has (+1/0) at 0.82 eV; (0/−1) at 1.66 eV; (−1/−2) at 3.60 eV.", "At a charge of −2, with two unpaired electrons and 89% of the atoms' spin on one Ni, it has 1 O at 1.89 Å and 3 N at 1.92 to 1.96 Å, where Ge had 1 O at 1.76 Å and 3 N at 1.83 Å. At a charge of −1, with three unpaired electrons and 72% of the atoms' spin on one Ni, it has 1 O at 1.80 Å and 3 N at 1.89 Å, where Ge had 1 O at 1.76 Å and 3 N at 1.83 Å. At a charge of 0, with four unpaired electrons and 56% of the atoms' spin on one Ni, it has 1 O at 1.79 Å and 3 N at 1.85 Å, where Ge had 1 O at 1.76 Å and 3 N at 1.83 Å. At a charge of +1, with five unpaired electrons and 46% of the atoms' spin on one Ni, it has 1 O at 1.77 Å and 3 N at 1.83 to 1.87 Å, where Ge had 1 O at 1.76 Å and 3 N at 1.83 Å.", "At a charge of +1, HSE06 leaves a force of 0.8 eV/Å, net of any in the perfect cell, on an atom, so that state might gain up to some tenths of an eV by relaxing.", "HSE06 often makes so wide a gap too narrow, by a few tenths of an eV or, in the widest, by over 2 eV, so levels may lie further from one edge or both than is given, and one just inside the true gap may be missed.", "The remaining notes are on the crystal's structure and ground state.", "Only estimates put some other structures of this formula higher, so one may still be lower. They rest partly on a stored DFT result in VASP's r²SCAN, shifted by a fit to the scale of our DFT code's r²SCAN, and partly on structures that a learned potential relaxed, and DFT didn't."]}, "run_times": {"this_property": ["Our DFT code, r²SCAN single point (10 atoms, 72 k-points): 11 s on 4 vCPUs (AMD EPYC).", "Our DFT code, HSE06 single point with band energies (10 atoms, 48 k-points, bands at 2 k-points): 41 s on 16 vCPUs (AMD EPYC).", "Our DFT code, r²SCAN single point with band energies (10 atoms, 180 k-points, bands at 4 k-points): 15 s on 4 vCPUs (AMD EPYC).", "Our DFT code, r²SCAN DFPT Γ-point phonons, permittivity and Born charges with their ground state (10 atoms, 72 k-points, further k-points of its own for the field's response): 11 s on 16 vCPUs (AMD EPYC).", "pydefect, finite-size charge corrections, 47 runs: 2 to 4 s each on 4 vCPUs, summing to 1.7 min.", "Its runs, timed or not, include those on the perfect crystal, and the semilocal search for the defect's structures."]}}